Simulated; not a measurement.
{"title": "Si₂Cl₆(g) → Si₂Cl₅* + Cl*, at an adatom and the nearest rest atom (bare Si and bare Si) on Si(111)-2×2 with adatoms", "sort": "dissociative adsorption", "process": "epitaxy on Si from the vapour, or its doping, pretreatment or contamination", "equation": "Si₂Cl₆(g) → Si₂Cl₅* + Cl*", "surface": "Si(111)-2×2 with adatoms: one adatom over a second-layer atom (the T4 site) and one rest atom in each 2×2 unit, as a model of the clean face's larger reconstruction. It is clean. The site is an adatom and the nearest rest atom (Si and Si), which are bare. In the equation, * marks a group on the surface.", "molecules": ["hexachlorodisilane"], "series": [{"series": "dissociative adsorption, as the reaction changes (crystal: Si; face: (111)-2×2 with adatoms; cover of the other sites: none; at an adatom and the nearest rest atom (bare Si and bare Si))", "what_changes": "the reaction", "here": "Si₂Cl₆(g) → Si₂Cl₅* + Cl*"}, {"series": "dissociative adsorption, as the crystal changes (reaction: Si₂Cl₆(g) → Si₂Cl₅* + Cl*; face: (111)-2×2 with adatoms; cover of the other sites: none; site: an adatom and the nearest rest atom)", "what_changes": "the crystal", "here": "Si, at an adatom and the nearest rest atom (bare Si and bare Si)"}], "method": {"slab": "The slab has 8 atomic layers, and was built at the bulk's r²SCAN+rVV10 lattice constants. Its lowest two layers are held, as is the underside's ending of H. The top's reconstruction and cover were chosen, and weren't tested against others. For this record DFT relaxed all but the 36 held atoms of the slab's 111 (Si₉₉H₁₂), in a periodic cell of 13.31 by 13.31 Å at 60° (1.54 nm²) that is 32.5 Å high.", "dft": "Plane-wave PAW DFT in our DFT code, with a cutoff of 510 eV (around which the plane waves fade out), a 2×2 mesh of k-points shifted from Γ by 0.5 and 0.5 of a step, Gaussian smearing of 0.02 eV and a dipole correction. Each gas is one molecule in a box, at the same cutoff. Structures were converged on r²SCAN+rVV10's own forces, to 0.03 eV/Å unless a doubt says otherwise, by our optimiser, in which a learned potential only chooses the next point. Each energy is then a single point with a search for lower electronic states, magnetic ones included. The values in HSE06-D3(BJ), rev-vdW-DF2 and RPBE are such single points on r²SCAN+rVV10's structures, and not those methods' own minima or saddles. RPBE has no dispersion term, so can put a state that dispersion binds, as it does a large adsorbed molecule, far too high.", "search": "Paths were searched with the potential PET-MAD (PET-MAD-S 1.6, learned from r²SCAN without spin), with D3(BJ) added. From 4 choices of reacting atoms it relaxed 119 poses with the bonds half made, tried to climb from 18 of them to saddles, and drove the bonds from 10 other starts, and found 11 paths, repeats included. The choices were of these sorts: Si₂Cl₅ goes to the Si adatom and Cl to the Si rest atom; Si₂Cl₅ goes to the Si rest atom and Cl to the Si adatom. 3 of the lowest paths were then tried in DFT. The record gives one that runs downhill from the gas if there is one, and otherwise the lowest, preferring those without side reactions. Each saddle has a negative curvature in DFT, and was followed down on both sides. A lower path, or another reaction altogether, may exist. Any barrier between the gas and the path's start wasn't searched for in DFT.", "zero_point_terms": "They are harmonic, from the vibrations of 17 atoms at and around the reacting bonds, with all the others held. Each is for r²SCAN+rVV10's own states, and needn't suit a method whose value is between others.", "warnings": "The optimiser's points go through the program's interface for dynamics, which can warn of a trajectory's energy whenever the search jumps to an unrelated structure. A real change of electronic state at a given structure shows against its single point, and is then listed as a doubt."}, "known_errors": ["This sort of step missed our check against measurements. Against 3 measured activation energies of hydrides' and HCl's sticking on Si(001) and Ge(001), with zero-point terms added and the lowest of our mechanisms for each, r²SCAN+rVV10 was off by 0.33 eV on average (98% of their mean size), and too low in each. On the same structures the error was 0.26 eV (77%) in HSE06-D3(BJ), 0.21 eV (62%) in rev-vdW-DF2, 0.19 eV (57%) in RPBE. An apparent activation energy of sticking is only a rough measure of the saddle's energy from the gas.", "In 94 random steps of this kind, a second search with two to four times the tries found a path more than 0.1 eV lower, or one with no barrier, in 6, where barriers averaged 1.0 eV. Six slower ones hadn't ended, and neither search can find a mechanism that wasn't among its routes.", "On our structures, mostly of non-metals, VASP's single points repeated 133 of r²SCAN+rVV10's barriers to 0.008 eV on average (1% of their mean size), and 159 reaction energies to 0.012 eV (1%). A finer k-mesh moved such values by under 0.01 eV on average (under 1%), and by 0.17 eV at most.", "Energies are electronic ones, extrapolated to no smearing, with no zero-point, thermal or entropy terms and no spin–orbit coupling. They hold for this slab and coverage, and the slab's size wasn't varied for this case."], "reacting_bonds": {"site_and_mechanism": "Si₂Cl₅ goes to the Si rest atom and Cl to the Si adatom", "bonds_to_form": ["Si113–Si3", "Cl114–Si110"], "bonds_to_break": ["Si113–Cl114"]}, "outcome": "One saddle was found on the path.", "values": [{"quantity": "barrier", "definition": "The energy of the saddle less that of the adsorbed complex. The path itself starts 0.04 eV above the latter, and no barrier between those two was calculated.", "eV": {"r²SCAN+rVV10": 0.23, "HSE06-D3(BJ)": 0.09, "rev-vdW-DF2": 0.17, "RPBE": 0.65}, "agreement": "The slab's 3 methods with dispersion span 0.14 eV, or 61% of r²SCAN+rVV10's value.", "zero_point_term_to_add_eV": {"r²SCAN+rVV10": 0.0}}, {"quantity": "saddle's energy from the gas", "definition": "The energy of the saddle less that of the reactants apart. It's negative where the saddle lies below the gas's level.", "eV": {"r²SCAN+rVV10": -0.29, "HSE06-D3(BJ)": -0.64, "rev-vdW-DF2": -0.35, "RPBE": 0.89}, "agreement": "The slab's 3 methods with dispersion agree on the sign, and span 0.35 eV, or 121% of r²SCAN+rVV10's value. RPBE, without dispersion, has the opposite sign to r²SCAN+rVV10.", "zero_point_term_to_add_eV": {"r²SCAN+rVV10": 0.0}}, {"quantity": "reverse barrier", "definition": "The energy of the saddle less that of the path's end.", "eV": {"r²SCAN+rVV10": 2.15, "HSE06-D3(BJ)": 2.27, "rev-vdW-DF2": 1.95, "RPBE": 1.97}, "agreement": "The slab's 3 methods with dispersion span 0.32 eV, or 15% of r²SCAN+rVV10's value.", "zero_point_term_to_add_eV": {"r²SCAN+rVV10": -0.04}}, {"quantity": "largest rise", "definition": "Each method's own largest rise from one state to a later one, between the reactants and the products, among the states that it calculated. In r²SCAN+rVV10 it's from the adsorbed complex to the saddle.", "eV": {"r²SCAN+rVV10": 0.23, "HSE06-D3(BJ)": 0.09, "rev-vdW-DF2": 0.17, "RPBE": 0.89}, "agreement": "The slab's 3 methods with dispersion span 0.14 eV, or 61% of r²SCAN+rVV10's value.", "zero_point_term_to_add_eV": {"r²SCAN+rVV10": 0.0}}, {"quantity": "adsorption energy", "definition": "The energy of the adsorbed complex less that of the reactants apart. It's negative where the gas binds, before it reacts. Only places near the reacting sites were searched.", "eV": {"r²SCAN+rVV10": -0.51, "HSE06-D3(BJ)": -0.72, "rev-vdW-DF2": -0.52, "RPBE": 0.24}, "agreement": "The slab's 3 methods with dispersion agree on the sign, and span 0.21 eV, or 41% of r²SCAN+rVV10's value. RPBE, without dispersion, has the opposite sign to r²SCAN+rVV10.", "zero_point_term_to_add_eV": {"r²SCAN+rVV10": 0.01}}, {"quantity": "reaction energy", "definition": "The energy of the path's end less that of the reactants apart. It's negative where the step releases energy. The product is the minimum in which this path ends, and may not be the lowest.", "eV": {"r²SCAN+rVV10": -2.43, "HSE06-D3(BJ)": -2.91, "rev-vdW-DF2": -2.31, "RPBE": -1.08}, "agreement": "The slab's 3 methods with dispersion agree on the sign, and span 0.60 eV, or 25% of r²SCAN+rVV10's value. RPBE, without dispersion, has the same sign as r²SCAN+rVV10.", "zero_point_term_to_add_eV": {"r²SCAN+rVV10": 0.05}}], "rate_constants": {"about": "log₁₀ of rates in s⁻¹ over one saddle at one site, by harmonic transition-state theory. Each takes its method's energies, and r²SCAN+rVV10's quantum vibrations of the atoms that the zero-point terms cover, with those under 50 cm⁻¹ raised to that. The spread is that of the methods with dispersion. It isn't the whole error, since tunnelling, other paths, anharmonic motion and the other atoms' entropy are left out. None is given where a barrier is too low for the theory, or from a molecule that the method binds by under 3kT. They haven't been checked against measurements, and aren't rates of growth or etching.", "tables": [{"of": "From the gas over the saddle. It's for a free site and an ideal gas at 1 Torr, and holds while adsorbed molecules mostly desorb again. None is given where they would mostly fill the site.", "rates": [{"celsius": 400, "log10_per_second": {"r²SCAN+rVV10": 1.5, "HSE06-D3(BJ)": 4.1, "rev-vdW-DF2": 2.0, "RPBE": -7.3}, "spread_in_decades": 2.6}, {"celsius": 600, "log10_per_second": {"r²SCAN+rVV10": 1.2, "HSE06-D3(BJ)": 3.2, "rev-vdW-DF2": 1.6, "RPBE": -5.6}, "spread_in_decades": 2.0}, {"celsius": 800, "log10_per_second": {"r²SCAN+rVV10": 1.1, "HSE06-D3(BJ)": 2.7, "rev-vdW-DF2": 1.4, "RPBE": -4.4}, "spread_in_decades": 1.6}, {"celsius": 1000, "log10_per_second": {"r²SCAN+rVV10": 1.0, "HSE06-D3(BJ)": 2.4, "rev-vdW-DF2": 1.3, "RPBE": -3.6}, "spread_in_decades": 1.4}]}, {"of": "From the adsorbed complex over the saddle. The molecule can desorb instead, so this doesn't rank gases by how readily they react.", "rates": [{"celsius": 400, "log10_per_second": {"r²SCAN+rVV10": 10.1, "HSE06-D3(BJ)": 11.1, "rev-vdW-DF2": 10.5, "RPBE": null}, "spread_in_decades": 1.0}, {"celsius": 600, "log10_per_second": {"r²SCAN+rVV10": 10.5, "HSE06-D3(BJ)": 11.3, "rev-vdW-DF2": 10.8, "RPBE": null}, "spread_in_decades": 0.8}, {"celsius": 800, "log10_per_second": {"r²SCAN+rVV10": 10.7, "HSE06-D3(BJ)": 11.4, "rev-vdW-DF2": 10.9, "RPBE": null}, "spread_in_decades": 0.7}, {"celsius": 1000, "log10_per_second": {"r²SCAN+rVV10": 10.9, "HSE06-D3(BJ)": 11.4, "rev-vdW-DF2": 11.1, "RPBE": null}, "spread_in_decades": 0.5}]}, {"of": "Backwards from the path's end over the saddle.", "rates": [{"celsius": 400, "log10_per_second": {"r²SCAN+rVV10": -3.1, "HSE06-D3(BJ)": -4.0, "rev-vdW-DF2": -1.7, "RPBE": -1.8}, "spread_in_decades": 2.3}, {"celsius": 600, "log10_per_second": {"r²SCAN+rVV10": 0.6, "HSE06-D3(BJ)": -0.2, "rev-vdW-DF2": 1.7, "RPBE": 1.6}, "spread_in_decades": 1.9}, {"celsius": 800, "log10_per_second": {"r²SCAN+rVV10": 2.9, "HSE06-D3(BJ)": 2.3, "rev-vdW-DF2": 3.8, "RPBE": 3.7}, "spread_in_decades": 1.5}, {"celsius": 1000, "log10_per_second": {"r²SCAN+rVV10": 4.5, "HSE06-D3(BJ)": 4.0, "rev-vdW-DF2": 5.2, "RPBE": 5.2}, "spread_in_decades": 1.2}]}]}, "notes": ["Si113–Cl114 parted between intermediate 1 and the path's end, along a rough scan that rose by 0.01 eV at most and stayed below the highest saddle.", "Where two minima follow each other on the path, the saddle between them wasn't located. They can differ in conformation or in bonding.", "HSE06-D3(BJ)'s values are less sure, since the program warned of the saddle (dispersion reference change)."], "states": {"about": "All of these are r²SCAN+rVV10's, unless a key names another method. An atom's number is its place in the cell, and a bonded neighbour is any atom within about 1.3 times the sum of the covalent radii, which at a saddle can be a mere contact. Energies count from the surface before the step, with any arriving gas far away. An imaginary wavenumber is from DFT's curvature along a direction that the optimiser's model gave, so its size is a lower limit. Bader's charges are left out where their basins were doubtful, and on a slab with covalent bonds between like atoms, where their signs can mislead. Löwdin's are on another scale, and are too positive by the electrons that their orbitals miss, as their mean shows. A slab's gap and edges are those of the whole thin slab at its k-points, surface states and underside included, so they aren't the material's own. Those points omit Γ, so they can overstate even the slab's gap, and serve only to compare states. Where a molecule has no bound empty level, its LUMO is a state of its box. The dipole is the whole cell's, and is positive where its positive end is on top.", "in_order": [{"state": "the surface before the step", "is": "a minimum", "bonded_neighbours_Å": {"Si3": "Si15 2.36, Si17 2.36, Si14 2.36", "Si110": "Si16 2.40, Si2 2.47, Si4 2.47, Si6 2.47"}, "loewdin_charges_e": {"Si3": -0.18, "Si110": 0.15, "mean of all atoms": 0.04}, "gap_eV": {"r²SCAN+rVV10": 0.8, "HSE06-D3(BJ)": 1.12}, "band_edges_from_the_vacuum_eV": {"r²SCAN+rVV10": {"highest_filled": -5.12, "lowest_empty": -4.32}, "HSE06-D3(BJ)": {"highest_filled": -5.25, "lowest_empty": -4.13}}, "dipole_e_Å": -0.23}, {"state": "the arriving gas", "is": "a molecule of Si₂Cl₆", "lengths_Å": {"Si113–Cl114": 2.03}, "bonded_neighbours_Å": {"Si113": "Cl114 2.03, Cl115 2.03, Cl116 2.03, Si112 2.33", "Cl114": "Si113 2.03"}, "loewdin_charges_e": {"Si113": 0.91, "Cl114": -0.2, "mean of all atoms": 0.08}, "homo_lumo_gap_eV": {"r²SCAN+rVV10": 6.07, "HSE06-D3(BJ)": 6.81}}, {"state": "the adsorbed complex", "is": "a minimum off the path, the lowest that was found with the gas whole, which may lie at another site", "energy_eV": -0.51, "lengths_Å": {"Si113–Cl114": 2.04, "Cl118–Si11": 3.57, "Cl114–Si3": 3.71}, "bonded_neighbours_Å": {"Si3": "Si15 2.35, Si14 2.35, Si17 2.35", "Si11": "Si13 2.35, Si24 2.35, Si21 2.35", "Si113": "Cl116 2.03, Cl115 2.04, Cl114 2.04, Si112 2.32", "Cl114": "Si113 2.04", "Cl118": "Si112 2.04"}, "loewdin_charges_e": {"Si3": -0.19, "Si11": -0.19, "Si113": 0.88, "Cl114": -0.19, "Cl118": -0.19, "mean of all atoms": 0.05}, "gap_eV": {"r²SCAN+rVV10": 0.76, "HSE06-D3(BJ)": 1.08}, "dipole_e_Å": -0.22}, {"state": "the path's start", "is": "a minimum", "energy_eV": -0.47, "lengths_Å": {"Si113–Si3": 4.21, "Cl114–Si110": 5.42, "Si113–Cl114": 2.03}}, {"state": "the saddle", "is": "a saddle", "energy_eV": -0.29, "lengths_Å": {"Si113–Si3": 2.97, "Cl114–Si110": 4.42, "Si113–Cl114": 2.08}, "angles_deg": {"Cl114–Si113–Si3": 82, "Si113–Cl114–Si110": 101}, "imaginary_wavenumber_per_cm": 47, "bonded_neighbours_Å": {"Si3": "Si14 2.35, Si15 2.37, Si17 2.37", "Si110": "Si16 2.41, Si6 2.46, Si2 2.46, Si4 2.47", "Si113": "Cl114 2.08, Cl115 2.08, Cl116 2.12, Si112 2.36", "Cl114": "Si113 2.08"}, "loewdin_charges_e": {"Si3": -0.14, "Si110": 0.16, "Si113": 0.79, "Cl114": -0.21, "mean of all atoms": 0.04}, "gap_eV": {"r²SCAN+rVV10": 0.8, "HSE06-D3(BJ)": 1.13}, "dipole_e_Å": -0.73}, {"state": "intermediate 1", "is": "a minimum", "energy_eV": -0.31, "lengths_Å": {"Si113–Si3": 2.63, "Cl114–Si110": 4.13, "Si113–Cl114": 2.12}}, {"state": "the path's end", "is": "a minimum", "energy_eV": -2.43, "lengths_Å": {"Si113–Si3": 2.36, "Cl114–Si110": 2.07, "Si113–Cl114": 4.62}, "bonded_neighbours_Å": {"Si3": "Si14 2.34, Si15 2.34, Si17 2.35, Si113 2.36", "Si110": "Cl114 2.07, Si2 2.45, Si4 2.45, Si6 2.45, Si16 2.65", "Si113": "Cl116 2.06, Cl115 2.07, Si3 2.36, Si112 2.38", "Cl114": "Si110 2.07"}, "loewdin_charges_e": {"Si3": 0.0, "Si110": 0.39, "Si113": 0.61, "Cl114": -0.21, "mean of all atoms": 0.04}, "gap_eV": {"r²SCAN+rVV10": 0.74, "HSE06-D3(BJ)": 1.05}, "dipole_e_Å": -0.37}]}, "structures": {"about": "Positions in Å of the reacting groups and the atoms that hold them, with the vacuum along +z. The slab is periodic in its plane, so two bonded atoms may be printed a cell apart. The minima and saddles are r²SCAN+rVV10's.", "the path's start": "Si2 8.93 0.10 17.57; Si3 5.54 1.92 18.13; Si4 12.10 1.92 17.58; Si6 8.93 3.75 17.57; Si14 6.59 0.12 17.04; Si15 3.46 1.92 17.04; Si16 9.99 1.93 16.45; Si17 6.58 3.72 17.05; Si110 9.98 1.92 18.86; Si112 5.63 0.02 22.36; Si113 4.45 2.04 22.20; Cl114 5.66 3.58 21.68; Cl115 2.88 1.89 20.91; Cl116 3.70 2.39 24.06; Cl117 4.26 -1.50 22.36; Cl118 6.98 -0.31 20.88; Cl119 6.61 0.03 24.14", "the saddle": "Si2 8.95 0.11 17.54; Si3 5.56 1.88 18.13; Si4 12.10 1.93 17.58; Si6 8.94 3.75 17.59; Si14 6.61 0.09 17.03; Si15 3.45 1.92 17.06; Si16 10.00 1.94 16.44; Si17 6.60 3.73 17.08; Si110 9.99 1.92 18.85; Si112 6.22 0.19 21.68; Si113 5.27 2.26 21.06; Cl114 6.48 3.90 20.68; Cl115 3.25 2.25 20.55; Cl116 4.93 2.69 23.11; Cl117 4.64 -0.96 22.29; Cl118 7.25 -0.95 20.31; Cl119 7.56 0.45 23.20", "the path's end": "Si2 9.02 0.17 17.63; Si3 5.55 1.90 17.76; Si4 12.01 1.92 17.64; Si6 9.01 3.68 17.65; Si14 6.69 0.00 17.02; Si15 3.33 1.92 17.01; Si16 10.00 1.93 16.40; Si17 6.68 3.83 17.04; Si110 10.00 1.92 19.05; Si112 6.14 0.10 21.46; Si113 5.47 1.94 20.12; Cl114 9.98 1.88 21.12; Cl115 3.53 2.26 20.76; Cl116 6.61 3.53 20.78; Cl117 4.51 -1.06 21.91; Cl118 7.53 -1.12 20.59; Cl119 6.89 0.80 23.22"}, "run_times": ["relaxations with the learned potential PET-MAD and D3(BJ) (111 atoms): 31 s on 8 vCPUs (AMD EPYC).", "search for the step's paths with the learned potential PET-MAD and D3(BJ) (119 atoms): 2,312 s on 16 vCPUs (AMD EPYC).", "r²SCAN+rVV10 relaxation in our DFT code, with the learned potential PET-MAD choosing the steps, 4 runs (111 to 119 atoms): 84 to 423 s each on 16 vCPUs (AMD EPYC, Intel Xeon).", "r²SCAN+rVV10 single point in our DFT code, with a search for lower electronic states, 8 runs (111 to 119 atoms): 148 to 639 s each on 16 vCPUs (AMD EPYC, Intel Xeon, Intel Xeon Platinum 8488C).", "r²SCAN+rVV10 relaxation of a molecule in our DFT code, with the learned potential PET-MAD choosing the steps (8 atoms): 15 s on 8 vCPUs (AMD EPYC).", "r²SCAN+rVV10 single point of a molecule in our DFT code, with a search for lower electronic states (8 atoms): 18 s on 8 vCPUs (AMD EPYC).", "r²SCAN+rVV10 search for saddles and their ends in our DFT code, with the learned potential PET-MAD choosing the steps (119 atoms): 1,779 s on 16 vCPUs (AMD EPYC).", "rev-vdW-DF2 single point of a molecule in our DFT code, with a search for lower electronic states (8 atoms): 18 s on 8 vCPUs (AMD EPYC).", "RPBE single point of a molecule in our DFT code, with a search for lower electronic states (8 atoms): 8 s on 8 vCPUs (AMD EPYC).", "HSE06-D3(BJ) single point of a molecule in our DFT code, with a search for lower electronic states (8 atoms): 22 s on 8 vCPUs (AMD EPYC).", "rev-vdW-DF2 single point in our DFT code, with a search for lower electronic states (111 atoms): 335 s on 16 vCPUs (Intel Xeon).", "RPBE single point in our DFT code, with a search for lower electronic states (111 atoms): 130 s on 16 vCPUs (Intel Xeon).", "HSE06-D3(BJ) single point in our DFT code, with a search for lower electronic states (111 atoms): 19 s on one H100.", "rev-vdW-DF2 single points on 3 structures in our DFT code, with a search for lower electronic states (119 atoms): 382 s on 16 vCPUs (AMD EPYC).", "RPBE single points on 3 structures in our DFT code, with a search for lower electronic states (119 atoms): 445 s on 16 vCPUs (AMD EPYC).", "HSE06-D3(BJ) single points on 3 structures in our DFT code, with a search for lower electronic states (119 atoms): 66 s on one H100.", "r²SCAN+rVV10 force constants by finite differences in our DFT code, 4 runs (111 to 119 atoms): 1,658 to 3,972 s each on 16 vCPUs (AMD EPYC, Intel Xeon).", "r²SCAN+rVV10 force constants by finite differences in our DFT code (8 atoms): 120 s on 8 vCPUs (AMD EPYC)."]}